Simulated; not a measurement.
{"formula": "Cr2C", "space_group": "Pnnm", "property": "magnetic ground state among collinear orders", "method": {"name": "r²SCAN", "program": "dft", "known_error": "On metals of V to Ni other than oxides and halides in our tests, it told rightly whether a magnet has a net moment or is an antiferromagnet in 82 of 96, made strong magnets' net moments 14% too large on average, and gave moments to 13 of 22 that have no magnetic order. Its competing phases and elements may have used one too. Put on one zero, their energies agreed within 0.13 meV per atom in nine of ten, but about one magnetic run in fifty ended in another state."}, "notes": ["The moments are spins alone, and a site's is that within a sphere whose radius is about 0.4 of its atom's shortest bond.", "r²SCAN puts the magnetic metals Cr, Fe and Co too low in energy beside many of their compounds, so one that has been made can seem unstable, most of all where that element is among its competing phases.", "r²SCAN can give a metal moments that are too large, or that the real one lacks, and can choose the wrong order."], "caution": "Some of these results are doubtful; see the notes after them.", "values": {"magnetic_order": "antiferromagnetic", "kind_of_order_is_decided_in_this_method": true, "net_moment_μB_per_formula_unit": 0.0, "site_moments_μB": {"Cr": [1.89, -1.89]}, "list_of_orders": [{"order": "the ground state's order (spins opposed in all of the Cr–Cr pairs at 2.62 Å, all at 2.69 Å and all at 2.80 Å)", "energy_meV_per_magnetic_atom": -212}, {"order": "spins opposed in all of the Cr–Cr pairs at 2.62 Å, none at 2.69 Å and half at 2.80 Å", "energy_meV_per_magnetic_atom": -146}, {"order": "spins opposed in all of the Cr–Cr pairs at 2.62 Å, all at 2.69 Å and none at 2.80 Å", "energy_meV_per_magnetic_atom": -72}, {"order": "spins opposed in none of the Cr–Cr pairs at 2.62 Å, none at 2.69 Å and all at 2.80 Å (1.2 μB on Cr)", "energy_meV_per_magnetic_atom": -66}, {"order": "parallel spins (0.6 μB on Cr)", "energy_meV_per_magnetic_atom": 0}]}, "structure": {"cell": {"a": 4.53, "b": 4.77, "c": 2.941}, "sites": [["Cr", "4g", 0.2453, 0.3545, 0], ["C", "2a", 0, 0, 0]], "relaxed_in": "r²SCAN", "starting_structure": "a calculated one from the Alexandria database"}, "ground_state": {"method": "r²SCAN", "program": "dft", "energy_above_hull_meV_per_atom": 13}, "notes_on_the_results": {"notes": ["By their coarse meshes of k-points, the list's energies can be several meV off.", "Another structure of this formula, one built by analogy with a form of V₂C, in space group Pbcn, lies 8 meV per atom below the crystal.", "Spins are opposed in all of the Cr–Cr pairs at 2.62 Å and in all at 2.69 Å. The spins form alternating (101) layers, 1.3 Å apart.", "This is the lowest state found from 29 collinear starts. The list's distances and energies, per Cr, are from rougher runs with fewer k-points, on one structure close to the final one. With the two compared states relaxed and with the full k-points, this state lies 76 meV per Cr below the state without moments. The list leaves out further states, from −2.5 up."]}}